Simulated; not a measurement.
{"formula": "MnSb2Te4", "space_group": "C2/m", "property": "Mössbauer parameters", "of": {"nucleus": "121Sb"}, "method": {"name": "r²SCAN+rVV10", "program": "dft", "known_error": "In our tests its isomer shifts missed 16 measured ones by 0.5 mm/s on average, and its quadrupole couplings missed 83 measured ones of various elements, three of them Sb's, by 10% in the median."}, "notes": ["The parameters are for atoms at rest. Velocities are for the γ ray of 37.13 keV. The coupling is eQVzz, for the ground level's tabulated quadrupole moment Q of −543 mb (Stone, IAEA, INDC(NDS)-0833, 2021). A site's number counts its element's sites in the structure's order.", "The hyperfine field rests on the calculated magnetic order, leaves out its orbital and dipolar parts, and isn't given as a value. At Sb in Pd₂MnSb it was 15% too large (Phys. Rev. C 13, OSTI 7362589).", "The isomer shift is against InSb, from the density at the nucleus by a straight line that is fitted to the measured shifts of 16 sites. In our tests that line put InSb itself at +0.47 mm/s, and not at zero. How well it ranks similar crystals hasn't been tested.", "Spin–orbit coupling is left out, which can move the gradients at and beside Sb and Te. In our tests it moved some heavy elements' by next to nothing, and Bi's in Bi₂Se₃ by over half.", "The gradients are those of the magnetic state, whose order, uneven filling of the orbitals or slight distortion can give a site a gradient or an asymmetry that the structure's symmetry forbids.", "The remaining notes are on the crystal's structure and ground state.", "Without a U, the gap in r²SCAN+rVV10 of a compound with moments on an open d shell can be several times too narrow.", "r²SCAN+rVV10 can choose the wrong magnetic order, or give one to a crystal that really has none."], "caution": "The crystal's structure or ground state is in some doubt; see the notes after the results.", "structure": {"cell": {"a": 14.109, "b": 4.247, "c": 16.138, "beta": 115.37}, "sites": [["Mn", "2a", 0, 0, 0], ["Mn", "2d", 0, 0.5, 0.5], ["Sb", "4i", 0.1507, 0, 0.3789], ["Sb", "4i", 0.2229, 0, 0.8666], ["Te", "4i", 0.1571, 0, 0.5601], ["Te", "4i", 0.1601, 0, 0.1777], ["Te", "4i", 0.3866, 0, 0.0476], ["Te", "4i", 0.4906, 0, 0.3187]], "relaxed_in": "r²SCAN+rVV10", "starting_structure": "a guess, made by putting other elements into another crystal's structure, and relaxing or resizing it with learned potentials"}, "values": {"sites": {"Sb1": {"isomer_shift_mm_per_s": -6.04, "quadrupole_coupling_mm_per_s": 1.38, "Vzz_1e21_V_per_m2": -3.14, "asymmetry": 0.25, "Vzz_axis": "at 46° to its shortest bond (to Te)", "contact_hyperfine_field_T": null}, "Sb2": {"isomer_shift_mm_per_s": -5.37, "quadrupole_coupling_mm_per_s": 5.65, "Vzz_1e21_V_per_m2": -12.9, "asymmetry": 0.08, "Vzz_axis": "at 20° to its shortest bond (to Te)", "contact_hyperfine_field_T": null}}, "mean_isomer_shift_mm_per_s": -5.71}, "ground_state": {"method": "r²SCAN+rVV10", "program": "dft", "energy_above_hull_meV_per_atom": 15, "magnetic_order": "antiferromagnetic"}, "notes_on_the_results": {"notes": ["At Sb1 the calculation gives a contact hyperfine field of size 10.7 T.", "At Sb2 the calculation gives a contact hyperfine field of size 11.3 T.", "By Löwdin's projections, Sb1's valence shell holds 1.92 s and 2.73 p electrons, of which the p orbital along the axis of Vzz holds 0.93 electrons, and the two across it 0.90 each on average; Sb2's valence shell holds 1.91 s and 2.76 p electrons, of which the p orbital along the axis of Vzz holds 0.99 electrons, and the two across it 0.89 each on average. These counts move charge from anions to cations, so they compare only between sites with like neighbours, and to about 0.03 electron. In our tests an imbalance of under 0.2 electron followed the gradient poorly. In a few test crystals an s electron was worth about −19 mm/s of shift, and a p electron +1.", "The remaining notes are on the crystal's structure and ground state.", "Another structure of this formula, one built by analogy in space group R-3m, lies 7 meV per atom below the crystal."]}, "run_times": {"this_property": ["r²SCAN+rVV10 single point with electric field gradients (28 atoms, 60 k-points, spin-polarised): 2.1 min on 16 vCPUs (AMD EPYC).", "r²SCAN+rVV10 single point (28 atoms, 60 k-points, spin-polarised): 2.8 min on 16 vCPUs (AMD EPYC).", "Together these used 78 vCPU-minutes."]}}